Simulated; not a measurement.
{"formula": "YNiGe3", "space_group": "Cmmm", "property": "sound speeds, the Debye temperature, and rough estimates of the thermal conductivity", "method": {"name": "Christoffel's equation for sound, starting from the crystal as relaxed in r²SCAN+rVV10", "program": "dft", "run_in": "r²SCAN+rVV10", "by_quantity": ["Debye temperature, longitudinal speed of sound, transverse speed of sound: r²SCAN+rVV10, from the elastic constants"], "in_general": "The elastic constants, from strained cells in the ground state's own method, give the speeds and the Debye temperature. Cahill's model gives the conductivity of a glass, and Slack's formula a rough one for the crystal, with no scattering calculated and the anharmonicity guessed from Poisson's ratio. In our test on 51 measured crystals, with r²SCAN's elastic constants, Slack's was typically off by a factor of 2.6, either way. The ground state's own program gives the stresses. Our own scripts fit the elastic constants to them, and apply the published formulas."}, "caution": "Some of these results are doubtful; see the notes after them.", "values": {"longitudinal_sound_speed_of_a_polycrystal_in_km/s": 5.46, "shear_sound_speed_of_a_polycrystal_in_km/s": 3.21, "Debye_mean_of_the_sound_speeds_in_km/s": 3.54, "highest_sound_speed_in_any_direction_in_km/s": 6.26, "lowest_sound_speed_in_any_direction_in_km/s": 2.89, "acoustic_impedance_of_a_polycrystal_in_MRayl": 37.5, "Debye_temperature_from_the_elastic_constants_in_K": 405, "least_lattice_thermal_conductivity_at_300_K_by_Cahill's_model_in_W/(m_K)": 0.87, "lattice_thermal_conductivity_at_300_K_by_Slack's_formula_in_W/(m_K)": null}, "structure": {"cell": {"a": 4.058, "b": 21.435, "c": 4.064}, "sites": [["Y", "4i", 0, 0.1685, 0], ["Ni", "4j", 0, 0.3899, 0.5], ["Ge", "4i", 0, 0.4429, 0], ["Ge", "4j", 0, 0.0573, 0.5], ["Ge", "4j", 0, 0.2837, 0.5]], "relaxed_in": "r²SCAN+rVV10", "starting_structure": "a calculated one from the Materials Project"}, "notes_on_the_results": {"notes": ["Sound, from the elastic constants by the DFT code's r²SCAN+rVV10: in a polycrystal 5.46 km/s lengthwise and 3.21 in shear, from a bulk modulus of 110 GPa, a shear modulus of 70.7 GPa and a density of 6.87 g/cm³. Its acoustic impedance is 37.5 MRayl.", "The three waves' speeds in km/s are 5.41, 3.36 and 3.01 along a; 6.26, 3.36 and 2.89 along b; 5.25, 3.01 and 2.89 along c. Over all directions they range from 2.89 to 6.26.", "Debye temperature: 405 K, from a mean speed of 3.54 km/s, which is over the single crystal's directions and weights the slowest waves most.", "Cahill's model gives 0.87 W/(m K) at 300 K for the conductivity that its lattice would have as a glass, which is roughly the least that it could have.", "In r²SCAN+rVV10 it is a metal, whose electrons carry and scatter heat, so Slack's estimate is left out.", "A strain moves atoms by up to 0.10 Å, so a constant may depend on the strain's size."]}, "run_times": {"this_calculation": ["r²SCAN+rVV10 relaxation in a fixed cell for the elastic constants, 7 runs (10 atoms, 16×16×16 k-mesh): from 3.2 min (4 steps) to 17 min (8 steps) on 16 vCPUs, summing to 73 min.", "r²SCAN+rVV10 single point for the elastic constants (10 atoms, 16×16×16 k-mesh): 40 s on 16 vCPUs (AMD EPYC).", "Together these used 20 vCPU-hours."]}}